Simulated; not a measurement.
{"formula": "La2YAl3", "space_group": "Cmmm", "property": "relaxed structure and formation energy", "method": {"name": "r²SCAN", "program": "dft", "known_error": "On alloys and other crystals with few anions or none in our tests, it missed measured formation enthalpies by 0.05 eV per atom and volumes by 1.5% on average. Its competing phases and elements may have used any of our builds. Put on one zero, their energies agreed within 0.13 meV per atom in nine of ten, but about one magnetic run in fifty ended in another state."}, "notes": ["A learned potential took the relaxation's first steps, and DFT finished it. No distortion of lower symmetry was looked for, except any that an order of spins or orbitals brings, so the crystal may be unstable against one.", "The hull is built from a list of measured and predicted phases of these elements, in the same method. Most of those were relaxed by a learned potential and then loosely by DFT, which in a few left the potential's cell as it was.", "In our tests the cohesive energies of 22 transition metals missed by 0.4 eV per atom on average, and a compound carries its elements' errors in proportion.", "The states at the Fermi level are averaged over about 0.1 eV.", "A label such as La1 counts that element's sites, in the structure's order.", "The formation energy is relative to double hcp La, hcp Y (ferromagnetic in r²SCAN, unlike the real metal; the moments lower that metal by about 40 meV per Y atom) and fcc Al.", "Our list of phases has no other structure of this formula, so none was compared."], "structure": {"cell": {"a": 5.293, "b": 15.922, "c": 7.472}, "sites": [["La", "2a", 0, 0, 0], ["La", "2d", 0, 0, 0.5], ["La", "4i", 0, 0.3385, 0], ["Y", "4j", 0, 0.3329, 0.5], ["Al", "4l", 0, 0.5, 0.267], ["Al", "8n", 0, 0.1719, 0.2659]], "relaxed_in": "r²SCAN", "before_relaxation": {"source": "a calculated one from the Alexandria database", "space_group": "Cmmm", "cell": {"a": 5.269, "b": 15.827, "c": 7.497}, "sites": [["La", "2a", 0, 0, 0], ["La", "2d", 0, 0, 0.5], ["La", "4i", 0, 0.3379, 0], ["Y", "4j", 0, 0.3323, 0.5], ["Al", "4l", 0, 0.5, 0.2657], ["Al", "8n", 0, 0.1714, 0.264]]}}, "values": {"formation_energy_eV_per_atom": -0.397, "energy_above_hull_meV_per_atom": 73, "cohesive_energy_eV_per_atom": 4.19, "band_gap_eV": 0.0, "states_at_fermi_level_per_eV_per_atom": 0.33, "unenhanced_sommerfeld_coefficient_mJ_per_K2_per_mol_of_atoms": 0.78, "density_g_per_cm3": 4.72, "volume_Å3_per_atom": 26.24, "magnetic_order": "none", "dimensions_of_bonding": 3, "is_polar": false, "nearest_neighbours_Å": {"Y–Al": 3.1, "La–Al": 3.17}, "neighbours": {"La1": "8 Al (4 at 3.31 and 4 at 3.38 Å) and 6 La (4 at 3.69 and 2 at 3.74 Å)", "La2": "8 Al (4 at 3.17 and 4 at 3.25 Å), 2 La at 3.74 Å and 4 Y at 3.75 Å", "La3": "8 Al (2 at 3.25 and 6 at 3.31 Å), 4 La (2 at 3.69 and 2 at 3.87 Å) and 2 Y at 3.74 Å", "Y": "8 Al (2 at 3.10, 4 at 3.17 and 2 at 3.18 Å), 4 La (2 at 3.74 and 2 at 3.75 Å) and 2 Y at 3.74 Å", "Al1": "6 La (2 at 3.17, 2 at 3.25 and 2 at 3.31 Å) and 2 Y at 3.18 Å", "Al2": "3 Y (1 at 3.10 and 2 at 3.17 Å) and 5 La (1 at 3.25, 3 at 3.31 and 1 at 3.38 Å)"}, "shortest_distances_of_other_pairs_Å": {"Al–Al": 3.48}, "lowest_mixture_of_other_formulas": [{"formula": "LaAl", "space_group": "Cmcm", "share_of_atoms": 0.667, "formation_energy_eV_per_atom": -0.466, "structure_is_from": "the Materials Project"}, {"formula": "YAl", "space_group": "Pbcm", "share_of_atoms": 0.333, "formation_energy_eV_per_atom": -0.479, "structure_is_by_analogy": true}], "energy_above_that_mixture_meV_per_atom": 73}, "notes_on_the_results": {"notes": ["No lower state came from starting with parallel or opposed spins."]}, "run_times": {"relaxation_and_ground_state": ["The learned potential PET-MAD, first guess at the structure, which DFT may not use (12 atoms): 12 s on 4 vCPUs (Intel Xeon).", "r²SCAN single point, 9 runs (12 atoms): from 15 s (160 k-points, light settings) to 36 s (120 k-points, spin-polarised, light settings) on 4 vCPUs, summing to 3.3 min.", "r²SCAN single point, 5 runs: from 11 s (12 atoms, 320 k-points) to 31 s (24 atoms, 96 k-points, spin-polarised, light settings) on 16 vCPUs (AMD EPYC), summing to 1.7 min.", "r²SCAN relaxation (12 atoms, 144 k-points, 5 steps): 12 s on 16 vCPUs (AMD EPYC).", "r²SCAN single point with band energies (12 atoms, 144 k-points, bands at 134 k-points): 13 s on 16 vCPUs (AMD EPYC).", "Together these used 48 vCPU-minutes."]}}